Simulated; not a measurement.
{"reaction": "Co(CO)3 → Co(CO)2 + CO", "what": "Loss of CO from tricarbonylcobalt as a neutral molecule, in the gas", "ligands": {"CO": "carbonyl"}, "about": "Each species is calculated as one uncharged molecule in vacuum, in its lowest form found, whatever its form in a real solid, liquid or vapour. Molecules are chosen to fill series, and some have never been made.", "series": ["Loss of CO from M(CO)3 as a neutral molecule, in the gas"], "method": {"program": "The DFT code, in Gaussian basis sets, with all electrons and scalar relativity (X2C).", "structures": "Shapes, conformers and spins were searched with the learned potential OrbMol-v2. The lowest few of each spin were then relaxed in PBE0-D3(BJ), which also gave the harmonic vibrations. That used x2c-TZVPPall on C and H, and the energies' basis on other atoms.", "energies": "Single points on those structures, each with a search for lower electronic states, in x2c-TZVPPall (quadruple zeta from K on) with added diffuse functions, and with no counterpoise correction. Open shells are unrestricted, and so is a singlet where that lowers it. Each species has the spin that is lowest in ωB97M-V, which is the main method. ωB97M(2) is a double hybrid. Its second-order term can fail badly for a partly filled d shell, above all in the first row.", "CCSD(T)": "On restricted Hartree–Fock orbitals, in x2c-TZVPPall, plus MP2's change on going to x2c-QZVPPall with added diffuse functions. Hf to Hg instead have cc-pwCVTZ-PP and cc-pwCVQZ-PP, with core potentials. The valence is correlated, with any shells just under it, and the rest is frozen. It isn't extrapolated to a complete basis.", "thermal_terms": "An ideal gas at 1 bar, of rigid rotors with PBE0-D3(BJ)'s unscaled harmonic vibrations. The entropy of modes under about 100 cm⁻¹ is damped by Grimme's formula. Only one conformer counts, so entropies and free energies of floppy molecules are rough. All the methods share these terms, and the spin–orbit shift.", "charges_and_bond_orders": "Intrinsic charges and spin populations come from the DFT code's own form of intrinsic atomic orbitals, and bond orders are Wiberg–Mayer indices in similar orbitals.", "spin_orbit_coupling": "Only degenerate radicals' first-order lowering is counted, from their PBE0 orbitals, or for a free atom from the DFT code's built-in PBE atom."}, "check_against_measurements": "On 25 measured binding enthalpies of neutral ligands (mostly CO on transition metals, and amines and ethers on group 13), ωB97M-V is off by a mean of 13 kJ/mol (12%), and misses the marks that were set beforehand. Its changes between like molecules are 52% off, and 23 of the 27 clear ones have the right sign. The other methods' mean errors are PBE0-D3(BJ) 14% (a miss), r²SCAN-D4 17% (a miss), ωB97M(2) 27% (a miss), CCSD(T) 9.9% on 18. CCSD(T)'s leaves out 2 cases with a free Cu atom or opposed spins, withheld by a rule made after this check showed that such values can be far off.", "check_of_the_search": "Of 139 random reactions that were searched again, with 2.5 times the effort and other random starts, 0 of 263 species and 2 of 32 saddles came out over 4 kJ/mol lower. The largest fall in a barrier was 41 kJ/mol (13%). The reaction enthalpies moved by a mean of 0.1 kJ/mol (0.04%). That leaves out 1 whose repeat hadn't ended.", "products_less_reactants": {"enthalpy_at_298_K_kJ_per_mol": {"ωB97M-V": 108.4, "PBE0-D3(BJ)": 136.1, "r²SCAN-D4": 167.8, "ωB97M(2)": 149.2, "CCSD(T)": 121.5}, "agreement": "The 5 values agree on its sign. They span 59 kJ/mol, or 55% of ωB97M-V's.", "its_parts_kJ_per_mol": {"ωB97M-V electronic energy": 119.2, "spin–orbit shift": -5.8, "PBE0-D3(BJ) zero-point energy": -8.9, "heating to 298 K": 3.9}, "PBE0-D3(BJ)_entropy_at_298_K_J_per_mol_K": 141, "ωB97M-V_Gibbs_energy_at_1_bar_kJ_per_mol": {"298 K": 66, "500 K": 37, "700 K": 8}, "D3(BJ)_dispersion's_part_of_PBE0's_value_kJ_per_mol": 4.8}, "the_broken_bond_in_PBE0-D3(BJ)": {"ligand": "CO", "distances_Å": {"Co–C": 1.806}, "bond_order": 0.74, "relaxed_force_constant_N_per_m": 245, "ligand's_intrinsic_charge_e": -0.21, "ligand's_Bader_charge_e": -0.22, "electronic_energy_to_part_the_unrelaxed_fragments_kJ_per_mol": 191, "their_relaxation_afterwards_kJ_per_mol": {"the rest": -43, "the ligand": -1}}, "ceilings_on_the_rate": {"method": "A rough ceiling, as no path was searched: the equilibrium constant, times the rate at which the two products would rejoin if every collision of hard spheres 5 Å across did so, and at most kT/h. A barrier to rejoining, a change of spin or the need to line up makes the real rate lower, perhaps by powers of ten. It's the forward rate alone, in the high-pressure limit, so a small molecule at a reactor's pressure can be far slower, and a surface far faster. The rates aren't checked against measurements, and an error of 10 kJ/mol changes one 8-fold at 300 °C. The methods share their entropies, whose error can be tenfold too, and isn't in the spread.", "200 °C": {"log10_of_the_rate_per_s": {"ωB97M-V": 5.4, "PBE0-D3(BJ)": 2.3, "r²SCAN-D4": -1.2, "ωB97M(2)": 0.9, "CCSD(T)": 3.9}, "spread_across_methods_in_powers_of_ten": 6.6, "in_ωB97M-V": {"set_by": "the products' parting", "ΔH_kJ_per_mol": 109, "log10_of_the_prefactor_of_exp(−ΔH/RT)_per_s": 17.3}}, "300 °C": {"log10_of_the_rate_per_s": {"ωB97M-V": 7.4, "PBE0-D3(BJ)": 4.9, "r²SCAN-D4": 2.0, "ωB97M(2)": 3.7, "CCSD(T)": 6.2}, "spread_across_methods_in_powers_of_ten": 5.4, "in_ωB97M-V": {"set_by": "the products' parting", "ΔH_kJ_per_mol": 108, "log10_of_the_prefactor_of_exp(−ΔH/RT)_per_s": 17.3}}, "400 °C": {"log10_of_the_rate_per_s": {"ωB97M-V": 8.9, "PBE0-D3(BJ)": 6.7, "r²SCAN-D4": 4.3, "ωB97M(2)": 5.7, "CCSD(T)": 7.9}, "spread_across_methods_in_powers_of_ten": 4.6, "in_ωB97M-V": {"set_by": "the products' parting", "ΔH_kJ_per_mol": 108, "log10_of_the_prefactor_of_exp(−ΔH/RT)_per_s": 17.3}}}, "species": [{"species": "Co(CO)3", "name": "tricarbonylcobalt", "formula": "C3CoO3", "spin": "doublet", "⟨S²⟩_in_ωB97M-V": 0.805, "starts_relaxed": {"by the learned potential": 16, "by DFT, until clearly higher": 5}, "in_PBE0-D3(BJ)": {"bonds_to_the_centre": [{"ligand": "CO", "count": 3, "distances_Å": {"Co–C": 1.806}, "bond_order": 0.74, "relaxed_force_constant_N_per_m": 245, "ligand's_intrinsic_charge_e": -0.21}], "angles_degrees": {"C–Co–C": [120]}, "centre's_charge_e": {"intrinsic": 0.63, "Bader": 0.65}, "centre's_intrinsic_spin_population": 1.31, "dipole_moment_D": 0.0, "highest_filled_level_eV": -6.58, "orbital_gap_eV": 3.7, "zero_point_energy_kJ_per_mol": 62.4, "entropy_at_298_K_J_per_mol_K": 361, "strongest_harmonic_infrared_bands_[cm⁻¹,km/mol]": [[486, 148], [498, 3], [523, 84], [2099, 3014]], "atoms_Å": "Co 0.000 0.000 0.000; C 0.825 -1.053 -1.214; O 1.346 -1.716 -1.978; C 0.044 1.796 -0.185; O 0.071 2.928 -0.302; C -0.869 -0.743 1.398; O -1.418 -1.211 2.278"}}, {"species": "Co(CO)2", "name": "dicarbonylcobalt", "formula": "C2CoO2", "spin": "doublet", "⟨S²⟩_in_ωB97M-V": 0.777, "starts_relaxed": {"by the learned potential": 16, "by DFT, until clearly higher": 5}, "in_PBE0-D3(BJ)": {"bonds_to_the_centre": [{"ligand": "CO", "count": 2, "distances_Å": {"Co–C": 1.78}, "bond_order": 0.84, "relaxed_force_constant_N_per_m": 259, "ligand's_intrinsic_charge_e": -0.08}], "angles_degrees": {"C–Co–C": [180]}, "centre's_charge_e": {"intrinsic": 0.16, "Bader": 0.4}, "centre's_intrinsic_spin_population": 1.19, "dipole_moment_D": 0.01, "highest_filled_level_eV": -5.73, "orbital_gap_eV": 3.26, "zero_point_energy_kJ_per_mol": 40.2, "entropy_at_298_K_J_per_mol_K": 304, "strongest_harmonic_infrared_bands_[cm⁻¹,km/mol]": [[386, 36], [499, 248], [2084, 2636]], "atoms_Å": "Co 0.000 0.000 0.000; C -0.997 -1.426 -0.377; O -1.634 -2.336 -0.617; C 0.994 1.426 0.385; O 1.628 2.336 0.633"}}, {"species": "CO", "name": "carbon monoxide", "formula": "CO", "smiles": "[C-]#[O+]", "spin": "singlet"}], "run_times": ["search over shapes, conformers and spins, with the learned potential OrbMol-v2, 3 runs (2 to 7 atoms): 11 to 35 s each on 4 vCPUs (AMD EPYC, Intel Xeon).", "PBE0-D3(BJ) relaxations and vibrations, in the DFT code, 3 runs (2 to 7 atoms): 6 to 791 s each on 4 vCPUs (AMD EPYC).", "single points in four functionals, with PBE0's charges and bond orders, in the DFT code, 3 runs (2 to 7 atoms): 9 to 171 s each on 4 vCPUs (AMD EPYC).", "CCSD(T) in a triple-zeta basis, and MP2 in a quadruple-zeta one, in the DFT code, in which at least one calculation stopped for want of memory (7 atoms): 289 s on 8 vCPUs (AMD EPYC).", "CCSD(T) in a triple-zeta basis, and MP2 in a quadruple-zeta one, in the DFT code (7 atoms): 1,082 s on 16 vCPUs (AMD EPYC).", "CCSD(T) in a triple-zeta basis, and MP2 in a quadruple-zeta one, in the DFT code (5 atoms): 229 s on 8 vCPUs (AMD EPYC).", "CCSD(T) in a triple-zeta basis, and MP2 in a quadruple-zeta one, in the DFT code (2 atoms): 3 s on 4 vCPUs (AMD EPYC).", "PBE0-D3(BJ) single points of the two unrelaxed fragments, in the DFT code (5 atoms): 13 s on 4 vCPUs (AMD EPYC)."]}